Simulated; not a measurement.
{"formula": "Ag2Au4Ga", "space_group": "Cmmm", "property": "plasma frequency and Fermi velocity", "method": {"name": "r²SCAN", "program": "The DFT code and BoltzTraP2 26.3.1", "known_error": "In our tests on 28 metals, its plasma frequencies missed the measured ones by 13% in the median and were mostly too high, most of all in the magnets Fe and FeSn, at 1.7 and 2.6 times the measured."}, "notes": ["BoltzTraP2 interpolated the bands from 1782 irreducible k-points. The sums over the Fermi surface are at 300 K, without spin–orbit coupling. The plasma frequency is Drude's, unscreened. All electrons are taken to have one mean free path λ, which isn't calculated. Correlations that make electrons heavier are left out."], "structure": {"cell": {"a": 7.702, "b": 8.159, "c": 4.071}, "sites": [["Ag", "4g", 0.1852, 0, 0], ["Au", "4f", 0.25, 0.25, 0.5], ["Au", "4i", 0, 0.2983, 0], ["Ga", "2c", 0.5, 0, 0.5]], "relaxed_in": "r²SCAN", "starting_structure": "a calculated one from the Alexandria database"}, "values": {"plasma_frequency_eV": 5.92, "rms_fermi_velocity_1e5_m_per_s": 9.47, "resistivity_times_mean_free_path_1e-16_ohm_m2": 14.1, "lowest_plasma_frequency_eV": 4.84, "highest_plasma_frequency_eV": 6.84, "resistivity_times_mean_free_path_along_best_axis_1e-16_ohm_m2": 10.7, "resistivity_times_mean_free_path_along_worst_axis_1e-16_ohm_m2": 19.8}, "ground_state": {"method": "r²SCAN", "program": "dft", "energy_above_hull_meV_per_atom": 60, "magnetic_order": "none"}, "notes_on_the_results": {"notes": ["The plasma frequency is 6.84 eV along c, 5.91 along b and 4.84 along a, with a root mean square of 5.92. On their own k-mesh, these sums have 0.27 states per eV and atom at the Fermi level.", "The resistivity times λ is 10.7 × 10⁻¹⁶ Ω m² along c, 14.6 along b and 19.8 along a, with a harmonic mean of 14.1."]}, "run_times": {"this_property": ["r²SCAN single point with band energies (7 atoms, 350 k-points, bands at 111 k-points): 16 s on 4 vCPUs (AMD EPYC).", "r²SCAN single point with band energies, 7 runs (7 atoms, 350 k-points): from 10 s (bands at 258 k-points) to 16 s (bands at 891 k-points) on 16 vCPUs (AMD EPYC), summing to 89 s.", "BoltzTraP2, band interpolation and Boltzmann transport, 4 runs (7 atoms): from 14 s (4 bands, 258 irreducible k-points) to 31 s (5 bands, 1,782 irreducible k-points) on 4 vCPUs (AMD EPYC), summing to 74 s.", "Together these used 30 vCPU-minutes."]}}